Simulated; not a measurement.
{"formula": "ScAl7N8", "space_group": "Cm", "property": "a dopant's or impurity's charge states, levels and formation energy", "of": {"defect": "interstitial Pd"}, "series": ["Guests between the atoms in ScAl7N8 (Cm)", "Pd between the atoms in different crystals"], "results": {"r²SCAN": {"method": {"name": "r²SCAN supercell at one k-point, searched from several starting structures in PBEsol, corrected for its size, and set against HSE06's band edges, with the energies of the states that are stable or nearly so from a larger supercell of 128 atoms", "program": "VASP 6.6.1 for the supercells and the alignment of the band edges, and our DFT code for the host's permittivities, gap in HSE06 and competing phases, with our own scripts for the search, the relaxations and the size correction", "known_error": "As it's run here, against 10 measured levels of interstitials (all in Si or Ge), this method was 0.08 eV off on average, or 7% of the gap (18% at worst), where guessing mid-gap is 27% off. Any that it didn't find in the gap (2) count as at its edge. That passed our mark. As it's run here, against 33 measured levels of 4d and 5d metals on a site (21 in Si or Ge), this method was 0.18 eV off on average, or 14% of the gap (35% at worst), and mostly too high, where guessing mid-gap is 26% off. Any that it didn't find in the gap (5) count as at its edge. That passed our mark. The tests of the method as it's run here weren't blind: the calculation, and our rules for which values count, were refined after results on those cases had been seen, though nothing was fitted to them. Formation energies were checked only for 8 interstitial 3d metals in Si, and were 0.43 eV (16%) from measured ones on average, and mostly too low.", "formation_energies": "They are VASP's, all lowered by 0.04 eV, which is our DFT code's difference from it on single points at a charge of 0, each with its own elements. That is because VASP's PAW files here are lighter."}, "values": {"host_band_gap_in_HSE06_eV": 5.35, "stable_charges": [4, 3, 2, 1, 0, -1, -2], "further_charges_may_be_stable": true, "transition_levels": [{"charges": "+4/+3", "above_valence_band_eV": 0.53, "below_conduction_band_eV": 4.81}, {"charges": "+3/+2", "above_valence_band_eV": 0.58, "below_conduction_band_eV": 4.76}, {"charges": "+2/+1", "above_valence_band_eV": 1.3, "below_conduction_band_eV": 4.05}, {"charges": "+1/0", "above_valence_band_eV": 1.85, "below_conduction_band_eV": 3.49}, {"charges": "0/-1", "above_valence_band_eV": 5.22, "below_conduction_band_eV": 0.12}, {"charges": "-1/-2", "above_valence_band_eV": 5.28, "below_conduction_band_eV": 0.07}], "formation_energy_with_fermi_level_at_valence_band_top_eV": {"+4": 0.94, "+3": 1.48, "+2": 2.06, "+1": 3.36, "0": 5.21, "-1": 10.43, "-2": 15.71, "-3": 21.47}, "formation_energy_with_fermi_level_in_mid_gap_eV": 5.21, "growth_for_these_energies": {"favours_the_defect": "most", "chemical_potentials_from_elements_at_0_K_eV": {"Pd": -0.13}, "in_equilibrium_with": ["the phases into which the crystal would decompose, in its place", "N₂ gas at 1000 K and 1 bar", "solid Pd₅Al₂ (structure by analogy)", "solid AlN from the Materials Project"]}, "unpaired_electrons": {"+4": 0, "+3": 1, "+2": 2, "+1": 1, "0": 0, "-1": 1, "-2": 0}, "capture_of_a_carrier": {"charge_before": 1, "captures": "electron", "zero_phonon_line_eV": 3.49, "relaxation_energy_eV": 0.67, "mean_phonon_energy_meV": 69, "huang_rhys_factor": null, "classical_barrier_to_nonradiative_capture_eV": 2.99, "emission_peak_if_radiative_eV": 2.83, "emission_width_at_300_K_eV": 0.54}}, "bader_charges": {"method": "Bader's partition of r²SCAN's density in our DFT code, on VASP's structures and spins, in units of e. They are usually much smaller than formal charges.", "by_the_cell's_charge": {"+4": {"guest": 0.76, "nearest_neighbours": [{"element": "Al", "count": 2, "mean_charge": 2.5, "in_the_perfect_crystal": 2.5}, {"element": "N", "count": 6, "mean_charge": -2.03, "in_the_perfect_crystal": -2.39}]}, "+3": {"guest": 0.51, "nearest_neighbours": [{"element": "Al", "count": 3, "mean_charge": 2.49, "in_the_perfect_crystal": 2.5}, {"element": "N", "count": 5, "mean_charge": -2.05, "in_the_perfect_crystal": -2.37}]}, "+2": {"guest": 0.26, "nearest_neighbours": [{"element": "Al", "count": 5, "mean_charge": 2.5, "in_the_perfect_crystal": 2.5}, {"element": "N", "count": 5, "mean_charge": -2.19, "in_the_perfect_crystal": -2.43}]}, "+1": {"guest": -0.1, "nearest_neighbours": [{"element": "Al", "count": 1, "mean_charge": 2.49, "in_the_perfect_crystal": 2.49}, {"element": "N", "count": 3, "mean_charge": -2.11, "in_the_perfect_crystal": -2.39}]}, "0": {"guest": -0.54, "nearest_neighbours": [{"element": "Al", "count": 2, "mean_charge": 2.48, "in_the_perfect_crystal": 2.5}, {"element": "N", "count": 2, "mean_charge": -2.2, "in_the_perfect_crystal": -2.5}]}, "−1": {"guest": -1.01, "nearest_neighbours": [{"element": "Al", "count": 2, "mean_charge": 2.45, "in_the_perfect_crystal": 2.5}, {"element": "N", "count": 2, "mean_charge": -2.21, "in_the_perfect_crystal": -2.5}]}, "−2": {"guest": -1.47, "nearest_neighbours": [{"element": "Al", "count": 3, "mean_charge": 2.43, "in_the_perfect_crystal": 2.5}, {"element": "N", "count": 2, "mean_charge": -2.26, "in_the_perfect_crystal": -2.5}]}}}, "second_code": {"method": "Our DFT code repeated the stable states in r²SCAN as single points on VASP's structures and spins, with its own PAW files and its own energies of the elements. It then searched each for a lower electronic state, with the spin free and the atoms held. The structures, the band edges, any change in a larger supercell and any hydrogen-like estimate are taken from the first calculation, so those aren't checked.", "levels_above_valence_band": {"(+4/+3)": {"VASP_eV": 0.53, "dft_eV": 0.56, "difference_as_percent_of_the_gap": 0.6}, "(+3/+2)": {"VASP_eV": 0.58, "dft_eV": 0.6, "difference_as_percent_of_the_gap": 0.4}, "(+2/+1)": {"VASP_eV": 1.3, "dft_eV": 1.3, "difference_as_percent_of_the_gap": 0.1}, "(+1/0)": {"VASP_eV": 1.85, "dft_eV": 1.83, "difference_as_percent_of_the_gap": -0.4}, "(0/−1)": {"VASP_eV": 5.22, "dft_eV": 5.24, "difference_as_percent_of_the_gap": 0.2}, "(−1/−2)": {"VASP_eV": 5.28, "dft_eV": 5.27, "difference_as_percent_of_the_gap": -0.2}}, "formation_energy_from_the_elements_in_mid_gap": {"VASP_eV": 5.11, "dft_eV": 5.08, "difference_as_percent": -0.7}, "search_by_charge": {"+4": "It found no state more than 0.05 eV lower.", "+3": "It found no state more than 0.05 eV lower.", "+2": "It found no state more than 0.05 eV lower.", "+1": "It found no state more than 0.05 eV lower.", "0": "It found no state more than 0.05 eV lower.", "−1": "It found no state more than 0.05 eV lower.", "−2": "It found no state more than 0.05 eV lower."}}, "g0w0": {"method": "Our DFT code ran G₀W₀ from r²SCAN, without spin–orbit coupling, on the host's own cell, with a k-mesh of 3×3×3, and on the defect's closed shells, with the supercell's 64 sites and one k-point. A closed shell's quasiparticle gives the level with the atoms held, and our own code corrects that for the cell's size, taking its charge as a point. VASP's energy of the relaxation that follows is added where an electron leaves, and subtracted where one arrives. A level that takes several electrons at once is the mean of its steps. These levels weren't converged in the cell's size or checked against measurements, and a d or f level can depend strongly on the functional from which G₀W₀ starts.", "host's_gap_eV": 5.98, "levels": {"(+4/+3)": {"r²SCAN's_level_as_percent_of_HSE06's_gap": 10, "G₀W₀'s_level_above_its_valence_band_eV": 0.55, "as_percent_of_its_gap": 9, "steps": [{"from_charge": 4, "to_charge": 3, "G₀W₀'s_level_with_the_atoms_held_eV": 1.24, "r²SCAN's_relaxation_energy_in_the_first_supercell_eV": 0.96, "change_in_a_larger_supercell_eV": 0.27}]}, "(+1/0)": {"r²SCAN's_level_as_percent_of_HSE06's_gap": 35, "G₀W₀'s_level_above_its_valence_band_eV": 1.87, "as_percent_of_its_gap": 31, "steps": [{"from_charge": 0, "to_charge": 1, "G₀W₀'s_level_with_the_atoms_held_eV": 1.06, "r²SCAN's_relaxation_energy_in_the_first_supercell_eV": 0.59, "change_in_a_larger_supercell_eV": 0.23}]}, "(0/−1)": {"r²SCAN's_level_as_percent_of_HSE06's_gap": 98, "G₀W₀'s_level_above_its_valence_band_eV": 5.62, "as_percent_of_its_gap": 94, "steps": [{"from_charge": 0, "to_charge": -1, "G₀W₀'s_level_with_the_atoms_held_eV": 6.18, "r²SCAN's_relaxation_energy_in_the_first_supercell_eV": 0.67, "change_in_a_larger_supercell_eV": 0.1}]}, "(−1/−2)": {"r²SCAN's_level_as_percent_of_HSE06's_gap": 99, "G₀W₀'s_level_above_its_valence_band_eV": 5.56, "as_percent_of_its_gap": 93, "steps": [{"from_charge": -2, "to_charge": -1, "G₀W₀'s_level_with_the_atoms_held_eV": 4.6, "r²SCAN's_relaxation_energy_in_the_first_supercell_eV": 0.77, "change_in_a_larger_supercell_eV": 0.19}]}}}}, "HSE06": {"method": {"name": "HSE06 supercell at one k-point, with the atoms relaxed from where r²SCAN left them after a search in PBEsol, and corrected for its size, with r²SCAN's changes of energy in a larger supercell of 128 atoms", "program": "Our DFT code, after the semilocal runs in VASP 6.6.1, with our own scripts for the search, the relaxations and the size correction", "known_error": "As it's run here, against 9 measured levels of interstitials (all in Si or Ge), this method was 0.13 eV off on average, or 12% of the gap (28% at worst), where guessing mid-gap is 26% off. Any that it didn't find in the gap (2) count as at its edge. That missed our pass mark, since it lacked over a fifth of the levels. It gave no value for 1 more. As it's run here, against 33 measured levels of 4d and 5d metals on a site (21 in Si or Ge), this method was 0.12 eV off on average, or 10% of the gap (32% at worst), and mostly too high, where guessing mid-gap is 26% off. Any that it didn't find in the gap (6) count as at its edge. That passed our mark. The tests of the method as it's run here weren't blind: the calculation, and our rules for which values count, were refined after results on those cases had been seen, though nothing was fitted to them."}, "values": {"host_band_gap_eV": 5.35, "stable_charges": [4, 3, 2, 1, 0, -2], "further_charges_may_be_stable": true, "transition_levels": [{"charges": "+4/+3", "above_valence_band_eV": 0.38, "below_conduction_band_eV": 4.97}, {"charges": "+3/+2", "above_valence_band_eV": 0.47, "below_conduction_band_eV": 4.87}, {"charges": "+2/+1", "above_valence_band_eV": 1.14, "below_conduction_band_eV": 4.21}, {"charges": "+1/0", "above_valence_band_eV": 1.73, "below_conduction_band_eV": 3.62}, {"charges": "0/-2", "above_valence_band_eV": 5.22, "below_conduction_band_eV": 0.12}], "capture_of_a_carrier": {"charge_before": 1, "captures": "electron", "zero_phonon_line_eV": 3.62, "relaxation_energy_eV": 0.78, "mean_phonon_energy_meV": 71, "huang_rhys_factor": null, "classical_barrier_to_nonradiative_capture_eV": 2.59, "emission_peak_if_radiative_eV": 2.84, "emission_width_at_300_K_eV": 0.59}}}, "DD-RSH-CAM": {"method": {"name": "DD-RSH-CAM supercell at one k-point, with the atoms relaxed from where r²SCAN left them after a search in PBEsol, and corrected for its size, with r²SCAN's changes of energy in a larger supercell of 128 atoms", "program": "Our DFT code, after the semilocal runs in VASP 6.6.1, with our own scripts for the search, the relaxations and the size correction", "known_error": "As it's run here, against 9 measured levels of interstitials (all in Si or Ge), this method was 0.23 eV off on average, or 20% of the gap (54% at worst), and mostly too high, where guessing mid-gap is 26% off. Any that it didn't find in the gap (2) count as at its edge. That missed our pass mark, since it lacked over a fifth of the levels. It gave no value for 1 more. As it's run here, against 31 measured levels of 4d and 5d metals on a site (21 in Si or Ge), this method was 0.17 eV off on average, or 13% of the gap (32% at worst), and mostly too high, where guessing mid-gap is 25% off. Any that it didn't find in the gap (6) count as at its edge. That passed our mark. It gave no value for 2 more. The tests of the method as it's run here weren't blind: the calculation, and our rules for which values count, were refined after results on those cases had been seen, though nothing was fitted to them."}, "values": {"host_band_gap_eV": 6.0, "stable_charges": [4, 2, 1, 0, -2], "further_charges_may_be_stable": true, "transition_levels": [{"charges": "+4/+2", "above_valence_band_eV": 0.68, "below_conduction_band_eV": 5.32}, {"charges": "+2/+1", "above_valence_band_eV": 1.73, "below_conduction_band_eV": 4.27}, {"charges": "+1/0", "above_valence_band_eV": 2.29, "below_conduction_band_eV": 3.72}, {"charges": "0/-2", "above_valence_band_eV": 5.83, "below_conduction_band_eV": 0.17}], "capture_of_a_carrier": {"charge_before": 1, "captures": "electron", "zero_phonon_line_eV": 3.72, "relaxation_energy_eV": 0.87, "mean_phonon_energy_meV": 71, "huang_rhys_factor": null, "classical_barrier_to_nonradiative_capture_eV": 2.33, "emission_peak_if_radiative_eV": 2.85, "emission_width_at_300_K_eV": 0.62}}}}, "agreement": "The functionals r²SCAN, HSE06 and DD-RSH-CAM agree that this defect can turn positive (a donor level) or negative (an acceptor level), but not on its charges: in r²SCAN it is stable at a charge of +4, +3, +2, +1, 0, −1 and −2; in HSE06 at +4, +3, +2, +1, 0 and −2; in DD-RSH-CAM at +4, +2, +1, 0 and −2. A level counts here however deep it is, and needn't dope the crystal. Further charges may be stable in each. Of the levels that can be compared, (+2/+1) differs most: r²SCAN, HSE06 and DD-RSH-CAM put it 24%, 21% and 29% of the way up their gaps, and differ by 8% of the gap. These results aren't independent: the hybrids start from r²SCAN's structures and spins, or from each other's, and try no other charge, and r²SCAN takes HSE06's band edges.", "formation_energy_from_the_elements_in_mid_gap": {"about": "The guest comes from its element at 0 K, and any atom that it replaces returns to its own, so no compound limits their chemical potentials. The Fermi level is in the middle of HSE06's gap, and each method has its own lowest charge there. The elements have r²SCAN's structures and magnetic orders in each method, but for weak moments and moves worth under 0.05 eV, and any change that r²SCAN found in a larger supercell is added in each. Unless it's noted otherwise, the r²SCAN and rev-vdW-DF2 values are VASP's, shifted by our DFT code's difference from it on single points in r²SCAN. The HSE06 value comes from the same code and supercells as its levels, with no dispersion forces. The rev-vdW-DF2 value comes from single points in VASP on r²SCAN's structures and spins, at each charge within 0.5 eV of the lowest in r²SCAN. HSE06's and rev-vdW-DF2's formation energies haven't been checked against measurements. HSE06's value rests on elemental Pd, and a hybrid is poorly suited to a metal with partly filled d bands.", "r²SCAN": {"program": "VASP, shifted towards our DFT code", "charge": 0, "energy_eV": 5.08}, "HSE06": {"program": "our DFT code", "charge": 0, "energy_eV": 4.59, "by_charge_with_fermi_level_at_valence_band_top_eV": {"+4": 0.87, "+3": 1.25, "+2": 1.72, "+1": 2.86, "0": 4.59, "−2": 15.03}}, "rev-vdW-DF2": {"program": "VASP, shifted towards our DFT code", "charge": 0, "energy_eV": 5.09}, "agreement": {"on_the_sign": "they agree", "spread_eV": 0.5, "spread_as_percent_of_the_mean_size": 10}}, "explaining_quantities": {"about": "These are for the first supercell, and the charges that came out stable, except those whose energy is only an estimate. Each functional relaxes from the last one's structure, and stops once it's predicted to gain under 8 meV more (16 in r²SCAN, after its first step), so distances may be a few hundredths of an Å off its own minimum, or still the last one's. One k-point can split bonds that should be equal, by as much as 6% for a soft centre in a narrow gap, and so a splitting of that size doesn't show a real distortion. A guest's move off its site may be false too. Orbitals are Kohn–Sham ones at the supercell's one k-point, which misses the band edges, and count from that functional's own valence-band top with no correction for the cell's charge, so they aren't transition levels. The nearest atoms needn't all be bonded.", "host_band_edges_on_r²SCAN's_structure_with_the_mean_potentials_aligned": {"r²SCAN": {"valence_band_top_eV": 0.0, "conduction_band_bottom_eV": 4.67}, "HSE06": {"valence_band_top_eV": -0.62, "conduction_band_bottom_eV": 4.72}}, "host_static_permittivity_in_r²SCAN_principal_values": [8.4, 8.5, 10.1], "r²SCAN": {"moments_and_shares": "within VASP's atomic spheres", "by_charge": {"+4": {"nearest_atoms_Å": {"N": [1.99, 2.02, 2.03, 2.14, 2.19, 2.32], "Al": [2.33, 2.34, 2.44]}, "largest_move_of_a_host_atom_Å": 0.92, "the_cell's_moment_μB": 0, "highest_filled_orbital": {"eV": -0.14, "percent_on_the_guest": 1}, "lowest_empty_orbital": {"eV": 1.52, "percent_on_the_guest": 46}}, "+3": {"nearest_atoms_Å": {"N": [2.07, 2.08, 2.14, 2.14, 2.19], "Al": [2.37, 2.38, 2.38]}, "largest_move_of_a_host_atom_Å": 0.97, "the_cell's_moment_μB": 1, "moment_on_the_guest_μB": 0.36, "highest_filled_orbital": {"eV": 0.73, "percent_on_the_guest": 41}, "lowest_empty_orbital": {"eV": 1.59, "percent_on_the_guest": 46}}, "+2": {"nearest_atoms_Å": {"N": [2.12, 2.24, 2.24, 2.35, 2.35], "Al": [2.35, 2.43, 2.43, 2.56, 2.57]}, "largest_move_of_a_host_atom_Å": 1.02, "the_cell's_moment_μB": 2, "moment_on_the_guest_μB": 0.91, "highest_filled_orbital": {"eV": 0.5, "percent_on_the_guest": 45}, "lowest_empty_orbital": {"eV": 1.38, "percent_on_the_guest": 53}}, "+1": {"nearest_atoms_Å": {"N": [2.0, 2.22, 2.23], "Al": [2.18]}, "largest_move_of_a_host_atom_Å": 1.14, "the_cell's_moment_μB": 1, "moment_on_the_guest_μB": 0.48, "highest_filled_orbital": {"eV": 0.74, "percent_on_the_guest": 51}, "lowest_empty_orbital": {"eV": 1.4, "percent_on_the_guest": 57}}, "0": {"nearest_atoms_Å": {"N": [1.99, 2.09], "Al": [2.18, 2.31]}, "largest_move_of_a_host_atom_Å": 1.13, "the_cell's_moment_μB": 0, "highest_filled_orbital": {"eV": 1.02, "percent_on_the_guest": 56}, "lowest_empty_orbital": {"eV": 4.77, "percent_on_the_guest": 17}}, "-1": {"nearest_atoms_Å": {"N": [2.07, 2.16], "Al": [2.17, 2.37]}, "largest_move_of_a_host_atom_Å": 1.19, "the_cell's_moment_μB": 1, "moment_on_the_guest_μB": 0.2, "highest_filled_orbital": {"eV": 3.68, "percent_on_the_guest": 36}, "lowest_empty_orbital": {"eV": 4.36, "percent_on_the_guest": 32}}, "-2": {"nearest_atoms_Å": {"N": [2.14, 2.28], "Al": [2.18, 2.43, 2.54, 2.65]}, "largest_move_of_a_host_atom_Å": 1.28, "the_cell's_moment_μB": 0, "highest_filled_orbital": {"eV": 3.43, "percent_on_the_guest": 36}, "lowest_empty_orbital": {"eV": 4.85, "percent_on_the_guest": 9}}}}, "HSE06": {"moments_and_shares": "Hirshfeld's and Voronoi's, in our DFT code", "by_charge": {"+4": {"nearest_atoms_Å": {"N": [1.98, 2.0, 2.02, 2.12, 2.17, 2.31], "Al": [2.33, 2.35, 2.45]}, "largest_move_of_a_host_atom_Å": 0.92, "the_cell's_moment_μB": 0, "highest_filled_orbital": {"eV": -0.21, "percent_on_the_guest": 1}, "lowest_empty_orbital": {"eV": 2.56, "percent_on_the_guest": 35}}, "+3": {"nearest_atoms_Å": {"N": [2.05, 2.06, 2.12, 2.13, 2.17], "Al": [2.37, 2.39, 2.4]}, "largest_move_of_a_host_atom_Å": 0.97, "the_cell's_moment_μB": 1, "moment_on_the_guest_μB": 0.36, "highest_filled_orbital": {"eV": 0.66, "percent_on_the_guest": 27}, "lowest_empty_orbital": {"eV": 2.49, "percent_on_the_guest": 34}}, "+2": {"nearest_atoms_Å": {"N": [2.12, 2.23, 2.23, 2.31, 2.31, 2.64], "Al": [2.38, 2.42, 2.42, 2.57, 2.57]}, "largest_move_of_a_host_atom_Å": 1.01, "the_cell's_moment_μB": 2, "moment_on_the_guest_μB": 0.97, "highest_filled_orbital": {"eV": 0.43, "percent_on_the_guest": 30}, "lowest_empty_orbital": {"eV": 2.38, "percent_on_the_guest": 43}}, "+1": {"nearest_atoms_Å": {"N": [2.0, 2.2, 2.22], "Al": [2.19]}, "largest_move_of_a_host_atom_Å": 1.15, "the_cell's_moment_μB": 1, "moment_on_the_guest_μB": 0.53, "highest_filled_orbital": {"eV": 0.69, "percent_on_the_guest": 36}, "lowest_empty_orbital": {"eV": 2.46, "percent_on_the_guest": 47}}, "0": {"nearest_atoms_Å": {"N": [1.98, 2.08], "Al": [2.2, 2.32]}, "largest_move_of_a_host_atom_Å": 1.14, "the_cell's_moment_μB": 0, "highest_filled_orbital": {"eV": 1.16, "percent_on_the_guest": 42}, "lowest_empty_orbital": {"eV": 5.65, "percent_on_the_guest": 14}}, "-2": {"nearest_atoms_Å": {"N": [2.13, 2.26], "Al": [2.17, 2.42, 2.54, 2.65]}, "largest_move_of_a_host_atom_Å": 1.24, "the_cell's_moment_μB": 0, "highest_filled_orbital": {"eV": 3.66, "percent_on_the_guest": 23}, "lowest_empty_orbital": {"eV": 5.69, "percent_on_the_guest": 7}}}}, "DD-RSH-CAM": {"moments_and_shares": "Hirshfeld's and Voronoi's, in our DFT code", "by_charge": {"+4": {"nearest_atoms_Å": {"N": [1.97, 2.0, 2.01, 2.11, 2.17, 2.31], "Al": [2.33, 2.35, 2.45]}, "largest_move_of_a_host_atom_Å": 0.92, "the_cell's_moment_μB": 0, "highest_filled_orbital": {"eV": -0.24, "percent_on_the_guest": 0}, "lowest_empty_orbital": {"eV": 3.51, "percent_on_the_guest": 35}}, "+2": {"nearest_atoms_Å": {"N": [2.14, 2.24, 2.24, 2.29, 2.29, 2.61], "Al": [2.4, 2.4, 2.4, 2.57, 2.57]}, "largest_move_of_a_host_atom_Å": 1.02, "the_cell's_moment_μB": 2, "moment_on_the_guest_μB": 1.07, "highest_filled_orbital": {"eV": 0.25, "percent_on_the_guest": 16}, "lowest_empty_orbital": {"eV": 3.59, "percent_on_the_guest": 46}}, "+1": {"nearest_atoms_Å": {"N": [2.01, 2.2, 2.22], "Al": [2.19]}, "largest_move_of_a_host_atom_Å": 1.15, "the_cell's_moment_μB": 1, "moment_on_the_guest_μB": 0.61, "highest_filled_orbital": {"eV": 0.62, "percent_on_the_guest": 32}, "lowest_empty_orbital": {"eV": 3.74, "percent_on_the_guest": 51}}, "0": {"nearest_atoms_Å": {"N": [1.99, 2.08], "Al": [2.18, 2.3]}, "largest_move_of_a_host_atom_Å": 1.13, "the_cell's_moment_μB": 0, "highest_filled_orbital": {"eV": 1.21, "percent_on_the_guest": 42}, "lowest_empty_orbital": {"eV": 6.61, "percent_on_the_guest": 15}}, "-2": {"nearest_atoms_Å": {"N": [2.14, 2.28], "Al": [2.17, 2.41, 2.54, 2.64]}, "largest_move_of_a_host_atom_Å": 1.24, "the_cell's_moment_μB": 0, "highest_filled_orbital": {"eV": 3.91, "percent_on_the_guest": 22}, "lowest_empty_orbital": {"eV": 6.65, "percent_on_the_guest": 8}}}}}, "structure": {"host": {"relaxed_in": "r²SCAN", "relaxed_by": "our DFT code", "cell": {"a": 10.037, "b": 6.322, "c": 7.426, "beta": 132.42}, "sites": [["Sc", "2a", 0, 0, 0], ["Al", "2a", 0.0914, 0, 0.6677], ["Al", "2a", 0.5068, 0, 0.0055], ["Al", "2a", 0.5827, 0, 0.6645], ["Al", "4b", 0.2545, 0.253, 0.5017], ["Al", "4b", 0.3413, 0.2476, 0.1728], ["N", "2a", 0.2063, 0, 1.0004], ["N", "2a", 0.2828, 0, 0.6684], ["N", "2a", 0.7005, 0, 0.0034], ["N", "2a", 0.7621, 0, 0.6476], ["N", "4b", 0.0329, 0.2643, 0.1804], ["N", "4b", 0.4455, 0.2523, 0.5034]], "starting_structure": "an ordered model of a disordered alloy, made by putting other elements into a structure from the Materials Project or the Crystallography Open Database and relaxing it with the learned potential PET-OMat"}, "defect_in_r²SCAN": {"supercell_vectors_Å": [[-5.012, 6.322, 5.48], [5.012, 6.322, -5.48], [-5.026, 6.322, -5.484]], "the_16_nearest_atoms_from_the_guest_by_charge_Å": {"+4": [["N", 1.4, -1.23, -0.72], ["N", 1.1, 1.52, -0.77], ["N", 1.08, 0.11, 1.72], ["N", -1.27, 0.13, -1.71], ["N", -1.32, -1.43, 1.0], ["N", -1.3, 1.67, 0.96], ["Al", -0.97, 1.9, -0.93], ["Al", -0.97, 0.14, 2.13], ["Al", -1.6, -1.6, -0.9], ["Al", 1.97, -1.51, 1.04], ["Al", 2.02, 0.15, -1.85], ["Al", 1.87, 1.75, 1.01], ["Al", -0.64, 0.12, -3.58], ["Al", -0.65, -3.05, 1.89], ["N", 1.26, -3.01, 1.89], ["Al", -3.32, -1.45, 1.08]], "+3": [["N", 1.03, 0.25, 1.78], ["N", 1.05, 1.66, -0.69], ["N", -1.35, 0.28, -1.63], ["N", 1.69, -1.14, -0.68], ["N", -1.4, -1.27, 1.1], ["Al", -0.99, 2.01, -0.75], ["Al", -1.72, -1.44, -0.8], ["Al", -1.0, 0.37, 2.13], ["Al", 1.97, -1.35, 1.13], ["N", -1.42, 1.94, 1.12], ["Al", 2.0, 0.31, -1.76], ["Al", 1.79, 1.89, 1.08], ["Al", -0.71, -2.86, 1.98], ["Al", -0.71, 0.29, -3.48], ["N", 1.21, -2.84, 1.99], ["N", 1.21, 0.32, -3.47]], "+2": [["N", 1.68, 0.0, -1.31], ["N", -1.63, -1.51, -0.29], ["N", -1.63, 1.51, -0.29], ["N", 1.06, -1.56, 1.4], ["Al", -1.87, 0.0, -1.42], ["N", 1.06, 1.56, 1.4], ["Al", -0.95, -1.65, 1.51], ["Al", -0.95, 1.65, 1.51], ["Al", 1.89, -1.69, -0.38], ["Al", 1.89, 1.69, -0.39], ["N", -1.5, 0.0, 2.23], ["Al", 1.72, 0.0, 2.37], ["Sc", -0.87, -3.11, -1.31], ["Sc", -0.87, 3.12, -1.31], ["N", -1.56, 0.0, -3.23], ["N", 1.21, -3.14, -1.31]], "+1": [["N", 1.83, 0.02, -0.8], ["Al", -1.95, 0.02, -0.96], ["N", -1.66, -1.45, 0.26], ["N", -1.65, 1.48, 0.25], ["Al", 1.9, -1.68, 0.2], ["Al", 1.9, 1.71, 0.21], ["Al", -0.87, -1.55, 1.99], ["Al", -0.86, 1.58, 1.99], ["N", 1.1, -1.56, 1.97], ["N", 1.1, 1.6, 1.97], ["N", -1.48, 0.02, 2.8], ["N", -1.62, 0.02, -2.76], ["Al", 1.76, 0.02, -2.69], ["Sc", -0.84, -3.04, -0.76], ["Sc", -0.84, 3.08, -0.76], ["Al", 1.73, 0.02, 2.88]], "0": [["N", 1.85, 0.22, 0.7], ["N", -1.64, 0.22, -1.28], ["Al", -1.98, 0.26, 0.87], ["Al", 1.83, 0.25, -1.38], ["Al", -0.89, -1.38, -2.11], ["N", 1.1, -1.38, -2.17], ["Al", 1.83, -1.41, 1.62], ["N", -1.79, -1.33, 1.76], ["Al", -0.88, 1.8, -2.1], ["Sc", -0.87, -2.77, 0.65], ["N", 1.08, 1.83, -2.16], ["Al", 1.83, 1.85, 1.61], ["N", -1.8, 1.83, 1.77], ["N", 1.23, -2.9, 0.65], ["Sc", -0.87, 3.24, 0.66], ["N", -1.55, -2.92, -1.27]], "-1": [["N", 1.96, 0.31, 0.58], ["N", -1.49, 0.28, -1.54], ["Al", -1.86, 0.14, 1.12], ["Al", 1.89, 0.29, -1.4], ["Al", -0.79, -1.35, -2.16], ["Al", 1.83, -1.32, 1.53], ["Sc", -0.77, -2.64, 0.63], ["N", 1.18, -1.35, -2.21], ["Al", -0.77, 1.86, -2.18], ["N", -1.7, 1.83, 1.78], ["N", -1.87, -1.49, 1.92], ["Al", 1.92, 1.88, 1.57], ["N", 1.19, 1.89, -2.22], ["N", 1.35, -2.89, 0.61], ["Sc", -0.79, 3.23, 0.61], ["N", -1.47, -2.88, -1.3]], "-2": [["N", 2.04, 0.46, 0.46], ["Al", -1.82, 0.13, 1.19], ["N", -1.42, 0.4, -1.75], ["Al", 1.91, 0.4, -1.45], ["Al", 1.74, -1.16, 1.43], ["Al", -0.74, -1.25, -2.22], ["Sc", -0.77, -2.52, 0.57], ["N", 1.22, -1.26, -2.27], ["N", -1.66, 1.9, 1.72], ["Al", -0.72, 1.98, -2.29], ["Al", 1.97, 1.98, 1.49], ["N", 1.39, -2.8, 0.54], ["N", -1.96, -1.54, 1.96], ["N", 1.22, 2.0, -2.28], ["N", -1.44, -2.79, -1.37], ["Sc", -0.76, 3.3, 0.54]]}}}, "notes": {"on all the methods": ["Charges from +4 to −4 were calculated, in a supercell of 64 atoms whose images lie 9.8 Å apart. There, at one mean-value k-point, away from Γ, VASP relaxed 335 defect structures with PBEsol, and then, with r²SCAN, the best at each charge that the defect held. A relaxation stops, often at its first step in the second functional, once it is predicted to gain under 4 meV more in the first or 8 meV in the second (16 after its first step), and that gain is counted. One that runs out of steps may have up to 50 meV left. The size correction (after Kumagai and Oba) uses a static permittivity of 8.4 to 10.1 by axis. Of the structures in PBEsol, 192 began from random places, at charges of +4, +3, +2, +1, 0, −1, −2 and −3. An earlier best structure at each such charge was also relaxed further in PBEsol, towards a tolerance of 0.2 meV. Where PBEsol left other forms near the best there, the lowest few were relaxed in r²SCAN too. Last, 18 in PBEsol began from the best structure of a nearby charge, which led to a lower state at a charge of 0. That stage, with its finds carried to nearby charges, lowered the first supercell's own state by 1.09 eV at 0. Since the first supercell's size can decide between close structures, ten more of them, at charges of +3, +1, 0, −1, −2 and −3, were relaxed in r²SCAN in a larger one too. Of those, one gave no usable energy. No clearly lower state came of that.", "Only its likeliest places and some random ones were calculated, so a lower one may have been missed.", "A guest that takes a host atom's site, and leaves that atom between the others, can count as this defect too, but the search often misses such forms. The values aren't compared with those of the two as separate defects, which may cost less.", "At a charge of 0, −1, −2 and −3 the larger supercell changed the energy by far more than is usual, so the two cells may have relaxed to different structures, and the energies and levels there are less sure.", "Only the nearest neighbours are listed, so longer bonds may be left out.", "Every value leaves out spin–orbit coupling, which in r²SCAN hardly changes the host's gap.", "The host was relaxed with its symmetry kept. On a coarser k-mesh that both codes took, VASP's gap with the supercell's PAW files differs from our DFT code's in HSE06 by −0.011 eV (−0.2%), and in DD-RSH-CAM by −0.051 eV (−0.8%). The conduction-band bottom is set by our DFT code's gap, so depths below it from VASP's cells would change by as much against VASP's own.", "DD-RSH-CAM's share of exact exchange comes from the electronic permittivity in r²SCAN, and wasn't made self-consistent. Fitted to the screening in the random-phase approximation on r²SCAN's bands, its inverse range is 1.42 Å⁻¹.", "The search can still miss a lower structure. In 91 settled defects of a random sample, twelve further random starting structures at each charge that they held lowered the least energy at some Fermi level by over 0.1 eV in 11, in r²SCAN's first supercell. The median of those falls was 0.4 eV (17% of the gap), and the largest 1.9 eV. Counting unstable charges too, 27 of 424 states fell by over 0.1 eV. This record's search had one more round than was tested there, and how often that still misses a structure wasn't measured.", "To scale any error here, 0.1 eV is 1.9% of this crystal's gap in HSE06. The tests and other runs of ours that the methods' notes cite mostly used earlier builds of the programs."], "on r²SCAN": ["Aligned by the mean electrostatic potential, HSE06's valence-band top lies 0.62 eV below r²SCAN's, and its conduction-band bottom 0.05 eV above r²SCAN's, whose gap is 4.67 eV with the supercell's settings. Unless it is said below, a deep level stays put while those edges move, so its depth changes by that edge's shift.", "With r²SCAN, VASP also relaxed the states that are stable or nearly so in a larger supercell, of 128 atoms whose images lie 11.9 Å apart, and corrected them likewise. That changed their energies by −0.14 eV at +4, +0.13 eV at +3, +0.05 eV at +2, +0.26 eV at +1, +0.48 eV at 0, +0.58 eV at −1, +0.77 eV at −2 and +0.93 eV at −3. The results include those changes, while the structures are the first cell's. Any other charge takes the change of the nearest one that was repeated. Counting from the valence-band top, the first cell alone gave (+4/+3) at 0.26 eV; (+3/+2) at 0.66 eV; (+2/+1) at 1.09 eV; (+1/0) at 1.63 eV; (0/−2) at 5.10 eV. A still larger cell might move (+4/+3), (+2/+1), (+1/0), (0/−1), (−1/−2) and the formation energy by up to as much again, either way.", "At a charge of +2, with two unpaired electrons and 52% of the atoms' spin on one Pd, it has 5 N at 2.12 to 2.35 Å and 5 Al at 2.35 to 2.57 Å, and one Al atom has moved 1.0 Å away from it. At a charge of +1, with one unpaired electron and 55% of the atoms' spin on one Pd, it has 3 N at 2.00 to 2.23 Å and 1 Al at 2.18 Å, and one Al atom has moved 1.1 Å away from it. At a charge of +3, with one unpaired electron and 69% of the atoms' spin on one Pd and one N, it has 5 N at 2.07 to 2.19 Å and 3 Al at 2.38 Å, and one Al atom has moved 1.0 Å away from it. At a charge of +4, it has 6 N at 1.99 to 2.32 Å and 2 Al at 2.33 Å, and one Al atom has moved 0.9 Å away from it. At a charge of 0, it has 2 N at 1.99 to 2.09 Å and 2 Al at 2.18 to 2.31 Å, and one Al atom has moved 1.1 Å away from it.", "These energies put the crystal 84 meV per atom above its competing phases of other formulas, so it is taken as level with them, which narrows the chemical potentials' range or fixes them. From its element at 0 K, whatever else that would form, it costs 0.13 eV less.", "At a charge of +1 the defect can capture an electron from the conduction-band bottom, which frees 3.49 eV. The atoms then move, by 14.7 amu^½ Å in mass-weighted distance, and give 0.67 eV to phonons, so the emission peaks at 2.83 eV. That relaxation includes its change of −0.05 eV from the first supercell to the larger one in r²SCAN, since that cell changed the two charges' energies unequally. Of the first supercell's 0.72 eV, 0.23 eV is the correction for the cell's size, mostly for the ions' polarisation beyond it. The motion and its forces are only those within the cell. By the forces that set off that motion, the phonons' mean energy is 69 meV. That makes the band 0.51 eV wide at half its height in the cold, and 0.54 eV at 300 K. The two states' parabolas cross 3.0 eV up, which is the classical barrier to capture without light. Any error in HSE06's gap passes into these energies. Stiff modes rule the phonons' mean energy, and far softer ones the atoms' motion, so that Huang–Rhys factor can't be trusted. This isn't the light of a transition within Pd's own d or f shells, which wasn't calculated. In our tests of an earlier version of this method in GaN, emission peaks were 0.15 to 0.9 eV too low, or 4 to 26% of its gap.", "At a charge of −4 at least one starting structure didn't settle, or moved atoms too far out for this cell, and is left out. Where Pd has a partly filled d or f shell, its levels are less sure, since r²SCAN misplaces such a shell. That near the conduction-band bottom, and at so high a charge, (−1/−2) may not lie in the gap at all, given the error of the correction for the cell's size.", "With the Fermi level at the valence-band top, the formation energy is 27.55 eV at a charge of −4. By these runs that charge is never stable, and in a larger cell the defect may not keep it.", "N₂ is taken as no richer than at 1000 K and 1 bar, and all else is at 0 K. No growth is in equilibrium with so unstable a crystal. ", "The size correction reaches 5.0 eV in the first supercell, so the energy at a charge of +4, +3 and +2 is less sure. The level (+4/+3) lies inside r²SCAN's own valence band, and would leave the gap if it moved with that edge to HSE06's. The level (+3/+2) lies inside r²SCAN's own valence band, and would leave the gap if it moved with that edge to HSE06's. By this method, the last hole at a charge of +4 is bound hardly more deeply, if at all, than one that traps itself in the perfect crystal, which gains 0.40 eV with its self-interaction avoided. So it may belong or pass to the host, and that charge may not be stable. The charges +3 and −1 are stable by 0.03 eV at most, which is within this method's error, so they may not all be stable. Its structure at a charge of −1 and −2 isn't described here, and may differ by bonds that are broken or made. HSE06 often makes so wide a gap too narrow, by a few tenths of an eV or, in the widest, by over 2 eV, so levels may lie further from one edge or both than is given, and one just inside the true gap may be missed. The edges' error also passes into the formation energies of charged states, and of those with a shallow or localised carrier.", "The chemical potentials rest on energies at 0 K in r²SCAN, by our DFT code, of the elements, the host and any competing phases, each relaxed within its symmetry and searched for lower magnetic states in small cells. Those phases were picked from lists of known and predicted crystals by earlier calculations and learned potentials' estimates, so one may have been missed. Unmeasured cells that seem to be only the host with a little of the guest weren't counted.", "The potentials depend on a compound of which our lists have no measured structure. If it isn't really so stable, the defect would usually cost less.", "No charge more positive than +4 was calculated, though it may reach one, so a level may be missing, and the formation energy too high."], "on HSE06": ["Our DFT code then relaxed the perfect cell and ten of the defect's structures in HSE06, on the same lattice. The perfect cell's atoms moved by up to 0.01 Å, which gained 0.01 eV, and the defect's structures were given the same moves beforehand. The valence-band top and the gap of 5.35 eV are HSE06's by our DFT code for the crystal's own cell, whose atoms were relaxed likewise, but on a k-mesh and with its symmetry kept. That hardly changed the gap.", "At each structure's end our DFT code searched for a lower electronic state, with the net spin free. The atoms were held in that search, so it can miss a state that is lower only once they have moved. For the states that count it found none more than 0.03 eV lower.", "With r²SCAN, VASP also relaxed the states that are stable or nearly so in a larger supercell, of 128 atoms whose images lie 11.9 Å apart, and corrected them likewise. That changed their energies by −0.14 eV at +4, +0.13 eV at +3, +0.05 eV at +2, +0.26 eV at +1, +0.48 eV at 0, +0.58 eV at −1, +0.77 eV at −2 and +0.93 eV at −3. HSE06 wasn't run in that cell, and its energies at those charges are given the same changes. A still larger cell might move a level by up to as much again, either way. Any other charge takes the change of the nearest one that was repeated.", "As the Fermi level rises through the gap, the defect's charge goes from +4 to +3, then +2, then +1, then 0, then −2. (+4/+3) lies 0.38 eV above the valence-band top and 4.97 eV below the conduction-band bottom. (+3/+2) lies 0.47 eV above the valence-band top and 4.87 eV below the conduction-band bottom. (+2/+1) lies 1.14 eV above the valence-band top and 4.21 eV below the conduction-band bottom. (+1/0) lies 1.73 eV above the valence-band top and 3.62 eV below the conduction-band bottom. (0/−2) lies 5.22 eV above the valence-band top and 0.12 eV below the conduction-band bottom. It takes more than one electron at once, but there the charge −1 lies 0.03 eV higher, so near that a negative U isn't shown.", "Counting from the valence-band top, the study from r²SCAN's energies, in the same gap, has (+4/+3) at 0.53 eV; (+3/+2) at 0.58 eV; (+2/+1) at 1.30 eV; (+1/0) at 1.85 eV; (0/−1) at 5.22 eV; (−1/−2) at 5.28 eV.", "At a charge of +2, with two unpaired electrons and 49% of the atoms' spin on one Pd, it has 5 N at 2.12 to 2.31 Å and 5 Al at 2.38 to 2.57 Å, and one Al atom has moved 1.0 Å away from it. At a charge of +3, with one unpaired electron and 64% of the atoms' spin on one Pd and one N, it has 5 N at 2.05 to 2.17 Å and 3 Al at 2.37 to 2.40 Å, and one Al atom has moved 1.0 Å away from it. At a charge of +1, with one unpaired electron and 52% of the atoms' spin on one Pd, it has 3 N at 2.00 to 2.22 Å and 1 Al at 2.19 Å, and one Al atom has moved 1.1 Å away from it. At a charge of +4, it has 6 N at 1.98 to 2.31 Å and 2 Al at 2.34 Å, and one Al atom has moved 0.9 Å away from it. At a charge of 0, it has 2 N at 1.98 to 2.08 Å and 2 Al at 2.20 to 2.32 Å, and one Al atom has moved 1.1 Å away from it.", "The defect's own relaxation in HSE06 gained 0.04 eV at +4, 0.03 eV at +3, 0.03 eV at +2, 0.01 eV at +1, 0.01 eV at 0, 0.02 eV at −1, 0.02 eV at −2, 0.02 eV at −3 and 0.03 eV at −4.", "At a charge of +1 the defect can capture an electron from the conduction-band bottom, which frees 3.62 eV. The atoms then move, by 14.9 amu^½ Å in mass-weighted distance, and give 0.78 eV to phonons, so the emission peaks at 2.84 eV. Of that relaxation, 0.23 eV is the correction for the cell's size, mostly for the ions' polarisation beyond it. The motion and its forces are only those within the cell. By the forces that set off that motion, the phonons' mean energy is 71 meV. That makes the band 0.55 eV wide at half its height in the cold, and 0.59 eV at 300 K. The two states' parabolas cross 2.6 eV up, which is the classical barrier to capture without light. Any error in HSE06's gap passes into these energies. Stiff modes rule the phonons' mean energy, and far softer ones the atoms' motion, so that Huang–Rhys factor can't be trusted. This isn't the light of a transition within Pd's own d or f shells, which wasn't calculated. This hybrid's light, as it's calculated here, wasn't checked against measurement.", "At a charge of −4 at least one starting structure didn't settle, or moved atoms too far out for this cell, and is left out. Where Pd has a partly filled d or f shell, its levels are less sure, since its starting structures and spins come from semilocal functionals, and a hybrid too can misplace such a shell. That near the conduction-band bottom, and at so high a charge, (0/−2) may not lie in the gap at all, given the error of the correction for the cell's size.", "The charge +3 is stable by only 0.04 eV, which is within this method's error, so it may not be stable at all. In the study in r²SCAN, the last hole at a charge of +4 is bound hardly more deeply, if at all, than one that traps itself in the perfect crystal, which gains 0.40 eV with its self-interaction avoided. So it may belong or pass to the host, and that charge may not be stable. HSE06 often makes so wide a gap too narrow, by a few tenths of an eV or, in the widest, by over 2 eV, so levels may lie further from one edge or both than is given, and one just inside the true gap may be missed."], "on DD-RSH-CAM": ["Our DFT code then relaxed the perfect cell and eleven of the defect's structures in DD-RSH-CAM, on the same lattice. The perfect cell's atoms moved by up to 0.01 Å, which gained 0.01 eV, and the defect's structures were given the same moves beforehand. The valence-band top and the gap of 6.00 eV are DD-RSH-CAM's by our DFT code for the crystal's own cell, whose atoms were relaxed likewise, but on a k-mesh and with its symmetry kept. That hardly changed the gap. DD-RSH-CAM's share of exact exchange falls from 100% at short range to 22% at long range, which is the inverse of the crystal's electronic permittivity, and is half way between at 0.3 Å.", "At each structure's end our DFT code searched for a lower electronic state, with the net spin free. The atoms were held in that search, so it can miss a state that is lower only once they have moved. For the states that count it found none more than 0.03 eV lower.", "With r²SCAN, VASP also relaxed the states that are stable or nearly so in a larger supercell, of 128 atoms whose images lie 11.9 Å apart, and corrected them likewise. That changed their energies by −0.14 eV at +4, +0.13 eV at +3, +0.05 eV at +2, +0.26 eV at +1, +0.48 eV at 0, +0.58 eV at −1, +0.77 eV at −2 and +0.93 eV at −3. DD-RSH-CAM wasn't run in that cell, and its energies at those charges are given the same changes. A still larger cell might move a level by up to as much again, either way. Any other charge takes the change of the nearest one that was repeated.", "As the Fermi level rises through the gap, the defect's charge goes from +4 to +2, then +1, then 0, then −2. (+4/+2) lies 0.68 eV above the valence-band top and 5.32 eV below the conduction-band bottom. It takes more than one electron at once, but there the charge +3 lies 0.03 eV higher, so near that a negative U isn't shown. (+2/+1) lies 1.73 eV above the valence-band top and 4.27 eV below the conduction-band bottom. (+1/0) lies 2.29 eV above the valence-band top and 3.72 eV below the conduction-band bottom. (0/−2) lies 5.83 eV above the valence-band top and 0.17 eV below the conduction-band bottom. It takes more than one electron at once, but there the charge −1 lies 0.03 eV higher, so near that a negative U isn't shown.", "Counting from the valence-band top, the study from r²SCAN's energies, in HSE06's gap of 5.3 eV, has (+4/+3) at 0.53 eV; (+3/+2) at 0.58 eV; (+2/+1) at 1.30 eV; (+1/0) at 1.85 eV; (0/−1) at 5.22 eV; (−1/−2) at 5.28 eV. That puts (+4/+3) 4.81 eV, (+3/+2) 4.76 eV, (+2/+1) 4.05 eV, (+1/0) 3.49 eV, (0/−1) 0.12 eV and (−1/−2) 0.07 eV below HSE06's conduction-band bottom.", "At a charge of +2, with two unpaired electrons and 53% of the atoms' spin on one Pd, it has 5 N at 2.14 to 2.29 Å and 5 Al at 2.40 to 2.57 Å, and one Al atom has moved 1.0 Å away from it. At a charge of +1, with one unpaired electron and 59% of the atoms' spin on one Pd, it has 3 N at 2.01 to 2.22 Å and 1 Al at 2.19 Å, and one Al atom has moved 1.1 Å away from it. At a charge of +4, it has 6 N at 1.97 to 2.31 Å and 2 Al at 2.34 Å, and one Al atom has moved 0.9 Å away from it. At a charge of 0, it has 2 N at 1.99 to 2.08 Å and 2 Al at 2.18 to 2.30 Å, and one Al atom has moved 1.1 Å away from it. At a charge of −2, it has 2 N at 2.14 to 2.28 Å and 3 Al at 2.17 to 2.54 Å, and one Al atom has moved 1.2 Å away from it.", "At a charge of −4 it can rearrange, but the best such structure that was found misses being stable by 0.78 eV where it comes nearest: it has 6 Al at 2.14 to 2.92 Å, 1 N at 2.16 Å and 2 Sc at 2.93 to 3.05 Å, and one Al atom has moved 1.2 Å away from it.", "The defect's own relaxation in DD-RSH-CAM gained 0.05 eV at +4, 0.04 eV at +3, 0.06 eV at +2, 0.03 eV at +1, 0.02 eV at 0, 0.03 eV at −1, 0.03 eV at −2, 0.04 eV at −3 and 0.04 eV at −4.", "At a charge of +1 the defect can capture an electron from the conduction-band bottom, which frees 3.72 eV. The atoms then move, by 14.9 amu^½ Å in mass-weighted distance, and give 0.87 eV to phonons, so the emission peaks at 2.85 eV. Of that relaxation, 0.24 eV is the correction for the cell's size, mostly for the ions' polarisation beyond it. The motion and its forces are only those within the cell. By the forces that set off that motion, the phonons' mean energy is 71 meV. That makes the band 0.58 eV wide at half its height in the cold, and 0.62 eV at 300 K. The two states' parabolas cross 2.3 eV up, which is the classical barrier to capture without light. Any error in DD-RSH-CAM's gap passes into these energies. Stiff modes rule the phonons' mean energy, and far softer ones the atoms' motion, so that Huang–Rhys factor can't be trusted. This isn't the light of a transition within Pd's own d or f shells, which wasn't calculated. This hybrid's light, as it's calculated here, wasn't checked against measurement.", "At a charge of −4 at least one starting structure didn't settle, or moved atoms too far out for this cell, and is left out. Where Pd has a partly filled d or f shell, its levels are less sure, since its starting structures and spins come from semilocal functionals, and a hybrid too can misplace such a shell. That near the conduction-band bottom, and at so high a charge, (0/−2) may not lie in the gap at all, given the error of the correction for the cell's size.", "No charge more positive than +4 was calculated, though it may reach one, so a level may be missing, and the formation energy too high."]}, "run_times": ["HSE06 single point, with a search for lower states, in our DFT code, 2 runs (64 to 65 atoms): 102 to 113 s each on 8 vCPUs (AMD EPYC).", "HSE06 relaxation, with a search for lower states, in our DFT code, 12 runs (64 to 65 atoms): 65 to 1,301 s each on 8 vCPUs (AMD EPYC, Intel Xeon).", "HSE06 band edges of the host in our DFT code (16 atoms): 15 s on 16 vCPUs (AMD EPYC).", "HSE06 relaxation of the host's own cell in our DFT code (16 atoms): 73 s on 8 vCPUs (Intel Xeon).", "HSE06 band edges of the host in our DFT code (16 atoms): 43 s on 8 vCPUs (AMD EPYC).", "DD-RSH-CAM single point, with a search for lower states, in our DFT code, 2 runs (64 to 65 atoms): 198 to 205 s each on 8 vCPUs (AMD EPYC, Intel Xeon).", "DD-RSH-CAM relaxation, with a search for lower states, in our DFT code, 13 runs (64 to 65 atoms): 95 to 3,037 s each on 8 vCPUs (AMD EPYC, Intel Xeon).", "DD-RSH-CAM band edges of the host in our DFT code (16 atoms): 23 s on 16 vCPUs (AMD EPYC).", "DD-RSH-CAM relaxation of the host's own cell in our DFT code (16 atoms): 127 s on 8 vCPUs (Intel Xeon).", "DD-RSH-CAM band edges of the host in our DFT code (16 atoms): 192 s on 8 vCPUs (Intel Xeon).", "HSE06 single point of a reference in our DFT code (1 atoms): 34 s on 8 vCPUs (Intel Xeon).", "r²SCAN single point, with a search for lower states, in our DFT code, 8 runs (64 to 65 atoms): 20 to 120 s each on 8 vCPUs (AMD EPYC, Intel Xeon).", "r²SCAN single point of a reference in our DFT code (1 atoms): 3 s on 8 vCPUs (AMD EPYC).", "G₀W₀ of the host in our DFT code (16 atoms): 19 s on 16 vCPUs (AMD EPYC).", "G₀W₀ of a doped supercell in our DFT code, 3 runs (65 atoms): 42 to 93 s each on 16 vCPUs (AMD EPYC, Intel Xeon)."]}